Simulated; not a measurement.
{"formula": "NbIrGe", "space_group": "Pnma", "property": "Seebeck coefficient against doping and temperature", "of": {"carriers": "electrons"}, "method": {"name": "Boltzmann equation at a constant relaxation time, on HSE06's bands with spin–orbit coupling, as our own script fitted them to its levels and r²SCAN's", "program": "The DFT code and BoltzTraP2 26.3.1", "known_error": "In our tests on five undoped semimetals at 300 K, it had the wrong sign in two, and missed the measured coefficients by 8 to 79 μV/K, while it gave another, Fe₂VAl, a false gap of about 1 eV. In later tests with the DFT code on ScAs and WSi₂, whose bands overlap by over 1 eV, it had the right signs, and missed their small coefficients by up to 7 μV/K. Our only test on a doped crystal whose bands overlap by over 0.1 eV in r²SCAN was Cu₃SbSe₄, which is really a semiconductor, and there it missed measured coefficients by up to 370 μV/K."}, "notes": ["BoltzTraP2 interpolated the bands from 756 k-points that symmetry leaves distinct, and misses further points near the edges by about 3 meV.", "Each mass is that of one parabolic band with as many electrons and the same conductivity or Seebeck coefficient. Those are of the electrons alone, and count the undoped crystal's own among them.", "The values without an axis are for grains of all orientations side by side.", "While one sign of carrier conducts, the coefficient depends on how the relaxation time changes with energy, and not on its length. The second set of values has scattering in proportion to the density of states, which in doped crystals missed measurements by more, nearly always falling short, and sometimes had the wrong sign. Among undoped semimetals it had the measured sign in CoSi, NbP, NbAs, TaAs and ScAs, but on r²SCAN's bands not in Fe₂VAl.", "Doping only moves the Fermi level in the static crystal's bands, which is crude at 10²¹ per cm³. Phonon drag and polarons are left out, and whether the crystal can be so doped or so heated isn't calculated.", "The remaining notes are on the crystal's structure and ground state.", "A real form can lie above another if it is made at high pressure or temperature. DFT can also misrank two forms, as r²SCAN puts rutile above anatase, and hcp Co above bcc."], "caution": "Some of these results are doubtful; see the notes after them.", "structure": {"cell": {"a": 6.491, "b": 3.887, "c": 7.41}, "sites": [["Nb", "4c", 0.0255, 0.25, 0.1776], ["Ir", "4c", 0.1434, 0.25, 0.5623], ["Ge", "4c", 0.2608, 0.25, 0.8767]], "relaxed_in": "r²SCAN", "starting_structure": "a measured one from the Crystallography Open Database"}, "values": {"seebeck_coefficient_microvolt_per_K": null}, "ground_state": {"method": "r²SCAN", "program": "dft", "energy_above_hull_meV_per_atom": 138, "magnetic_order": "none"}, "notes_on_the_results": {"notes": ["The interpolation puts a band edge 40 meV beyond every calculated level, which is more than our check allows. So the figures are only a guide, and aren't counted as this crystal's values.", "The bands are r²SCAN's, corrected by a fit to HSE06's own levels at 54 k-points. Near the edges the fit misses a point that is left out of it by about 19 meV, on average.", "The bands have an overlap of 0.41 eV, against an overlap of 0.32 eV in r²SCAN with spin–orbit coupling. A narrow gap or an overlap can change much with the method, and these results with it.", "Within 0.3 eV of their bottom, the conduction bands have minima at a point near k = (0.23, 0, 0.35) (4 valleys). Here k is in the reciprocal axes of the conventional cell. Valleys with a barrier of under 15 meV between them count as one.", "If the real crystal has a gap, even HSE06 may leave it too narrow or closed, since the structure was relaxed without one, which can move the bonds that set it.", "The undoped crystal's own electrons and holes change the coefficient by 10 μV/K or more up to 10²¹ per cm³ at 300 K, up to 10²¹ at 600 K and up to 10²¹ at 900 K, and the second set's often at heavier doping and lower temperature too. Those values hang on the overlap, and on giving electrons and holes the same relaxation time.", "The undoped values hang on the overlap, and the coefficient above all on the assumption that electrons and holes have the same relaxation time.", "The highest power factor is sought among the dopings of 10¹⁷ to 10²¹ per cm³ that give the coefficient the carriers' own sign, and leave the Fermi level within 0.5 eV of the overlap. At 300, 600 and 900 K it is still rising at one of those limits. At 300, 600 and 900 K its coefficient is under 100 μV/K in size, so the carriers' own conduction of heat would leave a poor thermoelectric.", "The remaining notes are on the crystal's structure and ground state.", "The crystal lies 138 meV per atom above another structure of this formula, one from Alexandria in space group F-43m."]}, "run_times": {"this_property": ["r²SCAN+SOC single point with band energies, 15 runs (12 atoms, 280 k-points): from 28 s (bands at 12 k-points) to 53 s (bands at 82 k-points) on 16 vCPUs (AMD EPYC), summing to 10 min.", "Gaussian-process model of a hybrid's correction to the bands, 4 runs: 3 to 4 s each on 4 vCPUs (Intel Xeon), summing to 13 s.", "HSE06+SOC single point with band energies, 7 runs (12 atoms, 45 k-points, bands at 6 k-points, light settings): 4.7 to 6.2 min each on 32 vCPUs (AMD EPYC), summing to 39 min.", "BoltzTraP2, band interpolation and Boltzmann transport (12 atoms, 12 bands, 756 irreducible k-points): 23 s on 4 vCPUs (Intel Xeon).", "BoltzTraP2, band interpolation and search for valleys (12 atoms, 12 bands, 756 irreducible k-points): 19 s on 4 vCPUs (Intel Xeon).", "Together these used 24 vCPU-hours."]}}